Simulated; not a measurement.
{"formula": "Pd5Pt2Ag2", "space_group": "P-1", "property": "electric field gradients and quadrupole couplings", "method": {"name": "r²SCAN", "program": "our DFT code", "known_error": "These runs use our DFT code's usual PAW data, as the ground state did."}, "notes": ["The gradients are for atoms at rest. Vzz is the tensor's principal value of largest size. A coupling is the size of eQVzz/h, for the isotope's tabulated quadrupole moment Q (Stone, IAEA, INDC(NDS)-0833, 2021). A site's number counts its element's sites in the structure's order.", "Spin–orbit coupling is left out, which can move the gradients at and beside Pt. In our tests it moved some heavy elements' by next to nothing, and Bi's in Bi₂Se₃ by over half.", "We haven't compared a gradient at Pt with measurement, so the known error doesn't cover it.", "The gradients are those of the magnetic state, whose order, uneven filling of the orbitals or slight distortion can give a site a gradient or an asymmetry that the structure's symmetry forbids. Where it makes a site's atoms differ, the largest is given. An NQR line leaves out the hyperfine field of that order, which would split it."], "caution": "Some of these results are doubtful; see the notes after them.", "values": {"sites": {"Pd1": {"Vzz_1e21_V_per_m2": -3.49, "asymmetry": 0.11, "isotope": "105Pd", "quadrupole_coupling_size_MHz": 55.7, "highest_NQR_line_MHz": 16.7}, "Pd2": {"Vzz_1e21_V_per_m2": 1.78, "asymmetry": 0.6, "isotope": "105Pd", "quadrupole_coupling_size_MHz": 28.4, "highest_NQR_line_MHz": 8.03}, "Pd3": {"Vzz_1e21_V_per_m2": 2.21, "asymmetry": 0.9, "isotope": "105Pd", "quadrupole_coupling_size_MHz": 35.3, "highest_NQR_line_MHz": 9.49}, "Pt": {"Vzz_1e21_V_per_m2": -3.68, "asymmetry": 0.2, "Vzz_axis": "at 83° to its shortest bond (to Pt)"}, "Ag": {"Vzz_1e21_V_per_m2": -0.49, "asymmetry": 0.68}}}, "structure": {"cell": {"a": 4.826, "b": 4.828, "c": 7.402, "alpha": 90.02, "beta": 108.62, "gamma": 119.9}, "sites": [["Pd", "1a", 0, 0, 0], ["Pd", "2i", 0.2275, 0.4514, 0.3331], ["Pd", "2i", 0.4441, 0.8857, 0.6677], ["Pt", "2i", 0.3315, 0.6699, 0.9997], ["Ag", "2i", 0.1078, 0.2199, 0.6647]], "relaxed_in": "r²SCAN", "starting_structure": "a calculated one from the Alexandria database"}, "ground_state": {"method": "r²SCAN", "program": "our DFT code", "energy_above_hull_meV_per_atom": 34, "magnetic_order": "ferromagnetic", "kind_of_order_is_decided_in_this_method": false}, "notes_on_the_results": {"notes": ["By Löwdin's projections in our DFT code, Pt's d orbitals hold 9.00 electrons, and dxy + dx²−y² − (dxz + dyz)/2 − dz² is −0.13, with z along the axis of Vzz. These counts move charge from anions to cations, so they compare only between sites with like neighbours, and to about 0.03 electron. A positive imbalance makes Vzz more positive, but uneven p orbitals, which aren't counted, often outweigh it.", "The gradient at Pd1, Pd2, Pd3 and Pt is what is left of large parts that cancel. In our repeats of gradients over 0.3 × 10²¹ V/m² that passed our other checks, our DFT code's and VASP's sizes differed by over a quarter at 3 of 36 sites of Pd.", "At Pd1, Pd2, Pd3 and Ag, a coarser mesh of k-points may change the gradient by up to a quarter, or by 0.04 × 10²¹ V/m² where it is small.", "Where the asymmetry is near 1, Vzz's sign and axis say little.", "The remaining notes are on the crystal's structure and ground state.", "The magnetic order is undecided, since the lowest states are too close to rank with confidence. DFT often gives a metal weak moments that the real one lacks, so this one's may not be real.", "Spin–orbit coupling takes the ground state's largest spin moment from 0.26 to 0.08 μB."]}, "run_times": {"this_property": ["Our DFT code, r²SCAN single point with electric field gradients (9 atoms, 3,060 k-points, spin-polarised): 5.6 min on 60 vCPUs (Intel Xeon).", "Our DFT code, r²SCAN single point with electric field gradients on a coarser k-mesh as a check (9 atoms, 1,456 k-points, spin-polarised): 4.5 min on 16 vCPUs (Intel Xeon).", "Our DFT code, r²SCAN single point (9 atoms, 600 k-points, spin-polarised): 87 s on 16 vCPUs (AMD EPYC).", "Together these used 7.1 vCPU-hours."]}}